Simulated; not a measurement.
{"formula": "TmB2C2", "space_group": "P4/mbm", "property": "orbital make-up of the electronic states", "method": {"name": "r²SCAN, with Löwdin's projections of the states", "program": "our DFT code", "known_error": "In our tests on 61 crystals, our DFT code and VASP agreed within 0.05 eV on a centre and 1 point on a share nine times in ten, but another choice of orbitals often changes a share by 10 to 60% of itself, and typically moves a centre by 0.1 eV, or by 0.3 for an early metal's d and 0.7 for a metal's p."}, "notes": ["Our DFT code projects the states on free atoms' orbitals, made orthogonal by Löwdin's method, and our own script averages over energy, so counts and shares are approximate.", "A shell's centre is the mean energy of the middle 80% of its filled states, over all its element's atoms, and its marks are the means around their 10% and 90% points. Its count includes its share of the bonds, so a formally empty shell has one too.", "Energies are from the Fermi level, and states are counted down to −17 eV. A shell may have gaps between its marks, so its centre is a mean and needn't be a level. Weight in a distant band can pull a mark far out, and the centre too.", "Densities of states are of both spins, and are converged to about 5%, except beside narrow peaks and in dips. Those at the Fermi level are averaged over about 0.1 eV, so beside a steep edge they take in its tail.", "The rest of the states lies in shells that aren't named, such as most elements' outer s, or in no orbital, as between the atoms. Most metals' empty p shells aren't projected on, so their neighbours' counts and shares take in part of that weight.", "The d shell of Tm is wide enough to take in part of the neighbours' states, so its weight in the filled states and at the Fermi level can be too high.", "The remaining notes are on the crystal's structure and ground state.", "Tm is calculated as trivalent, with its 4f electrons held in the core, so their moment and levels are left out. Its PAW file is pslibrary's, regenerated with an added f projector that was set by agreement with VASP."], "values": {"filled_shells": {"Tm 5d": {"electrons_per_atom": 1.8, "centre_eV": null, "lower_mark_eV": null, "upper_mark_eV": -0.5}, "B 2p": {"electrons_per_atom": 2.3, "centre_eV": null, "lower_mark_eV": null, "upper_mark_eV": -2.6}, "C 2p": {"electrons_per_atom": 3.4, "centre_eV": -5.77, "lower_mark_eV": -10.5, "upper_mark_eV": -2.7}}, "states_at_the_fermi_level_per_eV_per_atom": 0.16, "mean_states_per_eV_per_atom_in_ranges_from_the_fermi_level": {"−1.5 to 0 eV": 0.096, "−0.3 to 0 eV": 0.14, "0 to 0.3 eV": 0.17, "0 to 1.5 eV": 0.15}, "shares_at_the_fermi_level_percent": {"Tm 5d": 56, "B 2p": 22, "C 2p": 15, "the rest": 6}, "states_at_the_fermi_level_per_eV_per_atom_of_its_element": {"Tm 5d": 0.45, "B 2p": 0.091, "C 2p": 0.062}}, "structure": {"cell": {"a": 5.309, "c": 3.472}, "sites": [["Tm", "2a", 0, 0, 0], ["B", "4h", 0.1359, 0.6359, 0.5], ["C", "4h", 0.3373, 0.8373, 0.5]], "relaxed_in": "r²SCAN", "starting_structure": "a measured one from the Crystallography Open Database"}, "ground_state": {"method": "r²SCAN", "program": "our DFT code", "energy_above_hull_meV_per_atom": 0, "magnetic_order_without_4f_moments": "none"}, "notes_on_the_results": {"notes": ["Part of Tm 5d lies far down, among the s bands, which pull its lower mark down to −13.7 eV, and can pull its centre too, which comes out at −5.09 eV, so neither is given as a value.", "Part of B 2p lies far down, among the s bands, which pull its lower mark down to −14.5 eV, and can pull its centre too, which comes out at −7.47 eV, so neither is given as a value.", "Within 1.5 eV of the Fermi level the density of states, per eV and atom and averaged over about 0.1 eV, is highest (0.19) at +0.75 eV. It stays above half of that from −0.78 to +0.97 eV. Within 1.5 eV of the Fermi level it is lowest (0.056) at −1.40 eV."]}, "run_times": {"this_property": ["Our DFT code, r²SCAN single point with density of states (10 atoms, 490 k-points, 3,211-point k-mesh for the density of states): 11 s on 16 vCPUs (AMD EPYC)."]}}